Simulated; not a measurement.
{"series": "Permittivity and gap: Ruddlesden–Popper Baₙ₊₁TiₙO₃ₙ₊₁, as a (001) film at +2% biaxial strain", "what_changes": "n", "about": "These values are gathered from the members' own records, and the series may have further members that aren't given here. A pair of members is compared in the methods that have both. The methods disagree on it if two put it in opposite orders, each by more than any stated margin, and it's otherwise too close to tell if one is within that margin. Signs are counted likewise. A percentage is null where the mean size is within the margin. Agreement between methods doesn't show that they're right.", "quantities": [{"quantity": "1000 over the static permittivity normal to the film", "methods_and_checks": ["DFT in VASP at 0 K, in small ordered cells, from structures that the learned potential PET-MAD proposed. Each functional has its own relaxations. A ferroelectric cell's permittivity is that of one frozen domain. So a dopant or strain that makes it more polar can lower it here, and yet raise it at room temperature, by bringing the Curie point nearer. No such permittivity has a check against measurements. Of the checks against measurements that bear on such cells, r²SCAN+rVV10 passed 2 and missed 3, as the members' records say."], "members": [{"member": "1", "r²SCAN+rVV10": 55.0, "PBEsol": 52.0, "LDA": 54.7}, {"member": "2", "note": "By formal charges, its ions' shifts give a polarisation in µC/cm² of 21.1 in r²SCAN+rVV10, 21.2 in PBEsol and 17.8 in the LDA. Its own record lists a doubt.", "r²SCAN+rVV10": 43.0, "PBEsol": 41.2, "LDA": 43.1}, {"member": "3", "note": "By formal charges, its ions' shifts give a polarisation in µC/cm² of 23.6 in r²SCAN+rVV10, 23.6 in PBEsol and 20.2 in the LDA. Its own record lists a doubt.", "r²SCAN+rVV10": 34.8, "PBEsol": 33.4, "LDA": 35.0}, {"member": "∞, the perovskite", "note": "By formal charges, its ions' shifts give a polarisation in µC/cm² of 28.6 in r²SCAN+rVV10, 28.6 in PBEsol and 25.6 in the LDA. Its own record lists a doubt.", "r²SCAN+rVV10": 7.3, "PBEsol": 7.3, "LDA": 9.3}], "agreement": {"margin": 0.6, "all methods": {"on_each_member's_sign": {"agree": 4, "disagree": 0}, "on_each_pair's_order": {"agree": 6, "disagree": 0}}, "PBEsol against r²SCAN+rVV10": {"on_each_member's_sign": {"agree": 4, "disagree": 0}, "on_each_pair's_order": {"agree": 6, "disagree": 0}, "mean_difference": -1.55, "mean_absolute_difference_as_percent_of_the_mean_size": 4.4, "mean_absolute_difference_in_changes_between_members_as_percent_of_their_mean_size": 6.2}, "LDA against r²SCAN+rVV10": {"on_each_member's_sign": {"agree": 4, "disagree": 0}, "on_each_pair's_order": {"agree": 6, "disagree": 0}, "mean_difference": 0.5, "mean_absolute_difference_as_percent_of_the_mean_size": 1.9, "mean_absolute_difference_in_changes_between_members_as_percent_of_their_mean_size": 4.6}}}, {"quantity": "1000 over the mean static permittivity", "methods_and_checks": ["DFT in VASP at 0 K, in small ordered cells, from structures that the learned potential PET-MAD proposed. Each functional has its own relaxations. A ferroelectric cell's permittivity is that of one frozen domain. So a dopant or strain that makes it more polar can lower it here, and yet raise it at room temperature, by bringing the Curie point nearer. No such permittivity has a check against measurements. Of the checks against measurements that bear on such cells, r²SCAN+rVV10 passed 2 and missed 3, as the members' records say."], "members": [{"member": "1", "r²SCAN+rVV10": 32.9, "PBEsol": 29.2, "LDA": 23.9}, {"member": "2", "note": "By formal charges, its ions' shifts give a polarisation in µC/cm² of 21.1 in r²SCAN+rVV10, 21.2 in PBEsol and 17.8 in the LDA. Its own record lists a doubt.", "r²SCAN+rVV10": 35.3, "PBEsol": 31.8, "LDA": 27.1}, {"member": "3", "note": "By formal charges, its ions' shifts give a polarisation in µC/cm² of 23.6 in r²SCAN+rVV10, 23.6 in PBEsol and 20.2 in the LDA. Its own record lists a doubt.", "r²SCAN+rVV10": 34.5, "PBEsol": 31.4, "LDA": 27.6}, {"member": "∞, the perovskite", "note": "By formal charges, its ions' shifts give a polarisation in µC/cm² of 28.6 in r²SCAN+rVV10, 28.6 in PBEsol and 25.6 in the LDA. Its own record lists a doubt.", "r²SCAN+rVV10": 15.7, "PBEsol": 15.2, "LDA": 16.9}], "agreement": {"margin": 0.4, "all methods": {"on_each_member's_sign": {"agree": 4, "disagree": 0}, "on_each_pair's_order": {"agree": 5, "disagree": 1}}, "PBEsol against r²SCAN+rVV10": {"on_each_member's_sign": {"agree": 4, "disagree": 0}, "on_each_pair's_order": {"agree": 5, "disagree": 0, "too_close_to_tell": 1}, "mean_difference": -2.7, "mean_absolute_difference_as_percent_of_the_mean_size": 9.1, "mean_absolute_difference_in_changes_between_members_as_percent_of_their_mean_size": 16.6}, "LDA against r²SCAN+rVV10": {"on_each_member's_sign": {"agree": 4, "disagree": 0}, "on_each_pair's_order": {"agree": 5, "disagree": 1}, "mean_difference": -5.72, "mean_absolute_difference_as_percent_of_the_mean_size": 21.4, "mean_absolute_difference_in_changes_between_members_as_percent_of_their_mean_size": 52.8}}}, {"quantity": "the permittivity between fields of ±1 MV/cm normal to the film", "methods_and_checks": ["DFT in VASP at 0 K, in small ordered cells, from structures that the learned potential PET-MAD proposed. Each functional has its own relaxations. Of the checks against measurements that bear on such cells, r²SCAN+rVV10 passed none and missed 1, as the members' records say."], "members": [{"member": "1", "r²SCAN+rVV10": 18.2, "PBEsol": 19.3, "LDA": 18.3}, {"member": "2", "note": "Its own record lists a doubt.", "r²SCAN+rVV10": 23.2, "PBEsol": 24.3, "LDA": 23.2}, {"member": "3", "note": "Its own record lists a doubt.", "r²SCAN+rVV10": 28.7, "PBEsol": 29.9, "LDA": 28.5}, {"member": "∞, the perovskite", "note": "Its own record lists a doubt.", "r²SCAN+rVV10": 112.0, "PBEsol": 113.0, "LDA": 97.4}], "agreement": {"margin": 2.9, "all methods": {"on_each_member's_sign": {"agree": 4, "disagree": 0}, "on_each_pair's_order": {"agree": 6, "disagree": 0}}, "PBEsol against r²SCAN+rVV10": {"on_each_member's_sign": {"agree": 4, "disagree": 0}, "on_each_pair's_order": {"agree": 6, "disagree": 0}, "mean_difference": 1.1, "mean_absolute_difference_as_percent_of_the_mean_size": 2.4, "mean_absolute_difference_in_changes_between_members_as_percent_of_their_mean_size": 0.2}, "LDA against r²SCAN+rVV10": {"on_each_member's_sign": {"agree": 4, "disagree": 0}, "on_each_pair's_order": {"agree": 6, "disagree": 0}, "mean_difference": -3.67, "mean_absolute_difference_as_percent_of_the_mean_size": 8.2, "mean_absolute_difference_in_changes_between_members_as_percent_of_their_mean_size": 15.4}}}, {"quantity": "the gap, in eV", "methods_and_checks": ["DFT in VASP at 0 K, in small ordered cells, from structures that the learned potential PET-MAD proposed. Each functional has its own relaxations, but for the hybrids and any G₀W₀, which are on the r²SCAN+rVV10 structures. Of the checks against measurements that bear on such cells, HSE06 passed 1 and missed none, as the members' records say."], "members": [{"member": "1", "r²SCAN+rVV10": 2.76, "PBEsol": 2.31, "LDA": 2.09, "HSE06": 3.91, "dielectric-dependent hybrid": 4.2}, {"member": "2", "note": "Its own record lists a doubt.", "r²SCAN+rVV10": 2.91, "PBEsol": 2.48, "LDA": 2.31, "HSE06": 4.06, "dielectric-dependent hybrid": 4.27}, {"member": "3", "note": "Its own record lists a doubt.", "r²SCAN+rVV10": 2.87, "PBEsol": 2.45, "LDA": 2.29, "HSE06": 4.02, "dielectric-dependent hybrid": 4.19}, {"member": "∞, the perovskite", "note": "Its own record lists a doubt.", "r²SCAN+rVV10": 2.72, "PBEsol": 2.31, "LDA": 2.2, "HSE06": 3.85, "dielectric-dependent hybrid": 3.91}], "agreement": {"margin": 0.02, "all methods": {"on_each_member's_sign": {"agree": 4, "disagree": 0}, "on_each_pair's_order": {"agree": 3, "disagree": 1, "too_close_to_tell": 2}}, "PBEsol against r²SCAN+rVV10": {"on_each_member's_sign": {"agree": 4, "disagree": 0}, "on_each_pair's_order": {"agree": 5, "disagree": 0, "too_close_to_tell": 1}, "mean_difference": -0.427, "mean_absolute_difference_as_percent_of_the_mean_size": 15.2, "mean_absolute_difference_in_changes_between_members_as_percent_of_their_mean_size": 19.1}, "LDA against r²SCAN+rVV10": {"on_each_member's_sign": {"agree": 4, "disagree": 0}, "on_each_pair's_order": {"agree": 4, "disagree": 1, "too_close_to_tell": 1}, "mean_difference": -0.593, "mean_absolute_difference_as_percent_of_the_mean_size": 21.0, "mean_absolute_difference_in_changes_between_members_as_percent_of_their_mean_size": 69.1}, "HSE06 against r²SCAN+rVV10": {"on_each_member's_sign": {"agree": 4, "disagree": 0}, "on_each_pair's_order": {"agree": 6, "disagree": 0}, "mean_difference": 1.14, "mean_absolute_difference_as_percent_of_the_mean_size": 40.7, "mean_absolute_difference_in_changes_between_members_as_percent_of_their_mean_size": 8.8}, "dielectric-dependent hybrid against r²SCAN+rVV10": {"on_each_member's_sign": {"agree": 4, "disagree": 0}, "on_each_pair's_order": {"agree": 5, "disagree": 0, "too_close_to_tell": 1}, "mean_difference": 1.33, "mean_absolute_difference_as_percent_of_the_mean_size": 47.2, "mean_absolute_difference_in_changes_between_members_as_percent_of_their_mean_size": 116.2}}}]}